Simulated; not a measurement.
{"formula": "BaPdIn5", "space_group": "P4/mmm", "property": "relaxed structure and formation energy", "method": {"name": "r²SCAN", "program": "dft", "known_error": "On alloys and other crystals with few anions or none in our tests, it missed measured formation enthalpies by 0.05 eV per atom and volumes by 1.5% on average. Its competing phases and elements may have used any of our builds. Put on one zero, their energies agreed within 0.13 meV per atom in nine of ten, but about one magnetic run in fifty ended in another state."}, "notes": ["A learned potential took the relaxation's first steps, and DFT finished it. No distortion of lower symmetry was looked for, except any that an order of spins or orbitals brings, so the crystal may be unstable against one.", "The hull is built from a list of measured and predicted phases of these elements, in the same method. Most of those were relaxed by a learned potential and then loosely by DFT, which in a few left the potential's cell as it was.", "In our tests the cohesive energies of 22 transition metals missed by 0.4 eV per atom on average, and a compound carries its elements' errors in proportion.", "The states at the Fermi level are averaged over about 0.1 eV.", "A label such as In1 counts that element's sites, in the structure's order.", "The formation energy is relative to bcc Ba, fcc Pd (ferromagnetic in r²SCAN, unlike the real metal; the moments lower that metal by about 10 meV per Pd atom) and tetragonal In.", "Our list of phases has no other structure of this formula, so none was compared."], "structure": {"cell": {"a": 4.853, "c": 7.897}, "sites": [["Ba", "1a", 0, 0, 0], ["Pd", "1b", 0, 0, 0.5], ["In", "1c", 0.5, 0.5, 0], ["In", "4i", 0, 0.5, 0.3114]], "relaxed_in": "r²SCAN", "before_relaxation": {"source": "a calculated one from the Alexandria database", "space_group": "P4/mmm", "cell": {"a": 4.885, "c": 7.967}, "sites": [["Ba", "1a", 0, 0, 0], ["Pd", "1b", 0, 0, 0.5], ["In", "1c", 0.5, 0.5, 0], ["In", "4i", 0, 0.5, 0.3108]]}}, "values": {"formation_energy_eV_per_atom": -0.427, "energy_above_hull_meV_per_atom": 116, "cohesive_energy_eV_per_atom": 3.02, "band_gap_eV": 0.0, "states_at_fermi_level_per_eV_per_atom": 0.39, "unenhanced_sommerfeld_coefficient_mJ_per_K2_per_mol_of_atoms": 0.91, "density_g_per_cm3": 7.3, "volume_Å3_per_atom": 26.57, "magnetic_order": "none", "dimensions_of_bonding": 3, "is_polar": false, "nearest_neighbours_Å": {"Pd–In": 2.85, "Ba–In": 3.43}, "neighbours": {"Ba": "12 In (4 at 3.43 and 8 at 3.45 Å)", "Pd": "8 In at 2.85 Å [cube]", "In1": "4 Ba at 3.43 Å and 8 In at 3.45 Å [cuboctahedron]", "In2": "2 Pd at 2.85 Å, 7 In (1 at 2.98, 4 at 3.43 and 2 at 3.45 Å) and 2 Ba at 3.45 Å"}, "shortest_distances_of_other_pairs_Å": {"Ba–Pd": 3.95}, "lowest_mixture_of_other_formulas": [{"formula": "BaIn4", "space_group": "I4/mmm", "share_of_atoms": 0.536, "formation_energy_eV_per_atom": -0.513, "structure_is_from": "the Materials Project"}, {"formula": "Pd2In3", "space_group": "P-3m1", "share_of_atoms": 0.357, "formation_energy_eV_per_atom": -0.556, "structure_is_from": "the Materials Project"}, {"formula": "BaIn2", "space_group": "Imma", "share_of_atoms": 0.107, "formation_energy_eV_per_atom": -0.655, "structure_is_from": "the Materials Project"}], "energy_above_that_mixture_meV_per_atom": 116}, "notes_on_the_results": {"notes": ["No moments survive from a start with parallel spins."]}, "run_times": {"relaxation_and_ground_state": ["The learned potential PET-MAD, first guess at the structure, which DFT may not use (7 atoms): 13 s on 4 vCPUs (AMD EPYC).", "r²SCAN single point, 4 runs (7 atoms): from 7 s (75 k-points, spin-polarised) to 14 s (490 k-points) on 4 vCPUs (AMD EPYC), summing to 39 s.", "r²SCAN relaxation (7 atoms, 192 k-points, 5 steps): 13 s on 4 vCPUs (AMD EPYC).", "r²SCAN single point with band energies (7 atoms, 256 k-points, bands at 144 k-points): 16 s on 4 vCPUs (AMD EPYC).", "Together these used 5.4 vCPU-minutes."]}}